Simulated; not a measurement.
{"property": "core-level binding energies and their shifts (XPS)", "surface": "bare GaAs(110)", "species": "N2H4 (hydrazine), adsorbed whole. 1 of its N is bonded to 1 Ga of the surface.", "structure_from": "r²SCAN+rVV10 in our DFT code relaxed it, after a search with a learned potential. It's the lowest structure found in which the adsorbate stays whole, and its reactions, which may lead lower, weren't searched for. In that functional it lies at -1.46 eV from the clean slab and the free adsorbate.", "series": ["Core levels after adsorption of N2H4 on the bare (110) faces of zinc-blende semiconductors, changing the compound"], "slab": "The slab was cut from the bulk crystal, with 5 atomic layers and a bare, relaxed back. The lowest 2 are held. Here its cell has 30 Ga, 30 As, 2 N and 4 H in all, on 1.35 nm², which makes 0.74 of the added species per nm².", "definition": "A binding energy is the energy that takes one electron out of that atom's core shell, with the other electrons relaxed and the nuclei held, as in the main line of an X-ray photoelectron spectrum (XPS). It counts from the clean face's vacuum level, with the substrate's own lines held where they are on the clean face, as spectra are aligned in practice. A measured spectrum counts from the sample's Fermi level, and so lies several eV lower, so it's the distances between the lines here, the substrate's included, that compare with one. A shift is this line less the other, so that a positive one is a higher binding energy. Its initial-state part is the change in the depth of the shell's Kohn–Sham level without a hole, and its final-state part is the rest, which is negative where the hole is better screened. Satellites, multiplets and vibrations are left out.", "method": "Plane-wave PAW DFT in VASP 6.6.1, in r²SCAN, HSE06 and PBEsol, all on that one structure, with a cutoff of 450 eV, real-space projectors, Gaussian smearing of 0.05 eV, a shifted 2×2 mesh, and the Coulomb kernel cut off across the vacuum. The PAW files are Ga_d, As_GW, N_GW and H. Each energy is the difference of two self-consistent total energies, with and without the hole (ΔSCF). The hole is spherical and has no spin, and the rest of the core is frozen. The runs have no spin. The electron leaves the slab. Our own classical correction turns the thin slab, with a hole in every cell, into a thick solid with one hole. It treats the hole as a charge in a layered dielectric (after Komsa and Pasquarello, Phys. Rev. Lett. 110, 095505, 2013), whose permittivity is the slab's own answer to a field in r²SCAN. With a hole the bands' fillings are held, with few or no empty bands, so VASP's warnings of too few bands and of their order are expected. The energy is minimised until a step gains under 3 meV, or for at most 16 steps (twice, if those still gain over 30), in PBEsol from the ground state's orbitals, and then in each other functional from the last one's. That aims at the state which grows out of the ground state, though where the hole pulls an empty level down, electrons can drift into it. HSE06 took one point of that mesh, plus r²SCAN's change from there to the whole mesh. Charges are Bader's, from critic2, and count the hole's own. They're only a rough guide to a shift, since a hole makes its atom's basin swell, and the border between two atoms of one element moves easily. So a species' gain of Bader electrons overstates what the hole draws from the slab, most of all where its atom is bonded to the surface. A bond here is a distance within about 0.4 Å of the sum of two covalent radii.", "scale": "The calculation gives only differences, so each functional is made to match one measured line of each element, which no shift depends on: N 1s at 405.52 eV in NH3 gas (as given by Jana and Herbert, 2023); Ga 2p3/2 at 1116.4 eV from the Fermi level in gallium (as given by the X-Ray Data Booklet), with HSE06 made to match r²SCAN on GaMe3 gas instead; As 3d5/2 at 41.7 eV from the Fermi level in arsenic (as given by the X-Ray Data Booklet), with HSE06 made to match r²SCAN on AsH3 gas instead. ", "known_errors": "Our lab check was on bare and ended faces of Si, Ge, diamond and SiC, small organic molecules on Si and Ge, and bare III–V faces. r²SCAN missed 31 measured shifts between two lines of one element in one sample by 0.12 eV on average, or 25% of their mean size (HSE06 by 0.12 eV and PBEsol by 0.14 eV), and by 0.6 at most, and had the right sign in 24 of the 25 of 0.2 eV or more. It missed 6 distances between lines of unlike elements by 0.17 eV on average, or 0.06% (HSE06 by 0.16 eV and PBEsol by 0.24 eV), and by 0.3 at most. In a change of those from one species or surface to another it missed by 0.23 eV, or 25% of the changes' mean size. That met our own marks. It had no case like this one, with such a species on this sort of substrate, so these values' errors may be larger. The scale of Ga and As is set in a metallic crystal, and carries over to other materials less well. On such scales r²SCAN's binding energies of gases were off from measurements by -0.1 to +0.1 eV for Sn, -1.2 to -0.3 eV for Ti, -1.1 to -0.3 eV for Cr, +0.3 to +0.4 eV for Fe and +0.2 to +0.9 eV for Co (at most 0.3%), and no other element was tested. A distance between such a line and another element's has that error too, and shifts between like compounds should be surer. On the molecules by which we chose the PAW files, r²SCAN's shifts differed on average from those of all-electron PySCF, whose whole core relaxes, by 0.04 eV for N (1%; 8 molecules; 0.02 eV in the final-state part alone), 0.04 eV for Ga (2%; 4 molecules; 0.29 eV in the final-state part alone) and 0.07 eV for As (3%; 3 molecules; 0.03 eV in the final-state part alone). In tests on a few insulators and semiconductors, a line moved by 0.03 eV on average and 0.16 at most with the holes twice as far apart, at the same coverage (21 holes, in PBEsol); by 0.03 eV on average and 0.10 at most with a thicker slab (9 holes, in PBEsol); by 0.01 eV on average and 0.08 at most with a finer k-mesh (15 holes, in PBEsol); by 0.03 eV on average and 0.13 at most with a cutoff of 600 eV and exact projectors (9 holes, in r²SCAN). Between our thin slabs of one compound, the distance of the substrate's own lines from each other varies by up to about 0.4 eV (0.7 in SrTiO₃). No shift of a surface species from a free molecule was checked against measurements, and such a one also has the error of the face's vacuum level. The lines are for this coverage, and include the field of the species in the other cells. In three PBEsol tests outside metals, a quarter of the coverage moved a line by 0.14 to 0.37 eV, or 14 to 27% of the species' change to the vacuum level. A line also depends on its structure: bonds 0.02 Å shorter moved one molecule's Hf 4f by 0.22 eV.", "substrate": {"about": "Its own lines are of a hole on one atom near the clean slab's middle, which is only 4 Å under its outermost atoms, moved by their initial-state shifts to the mean of that element's atoms there.", "binding_energy_eV": {"Ga 2p3/2": {"r²SCAN": 1121.82, "HSE06": 1121.84, "PBEsol": 1121.66}, "As 3d5/2": {"r²SCAN": 45.7, "HSE06": 45.74, "PBEsol": 45.76}}, "electronic_permittivity_in_the_slab's_middle_in_r²SCAN": 11.8, "change_of_the_vacuum_level_from_the_clean_face's_in_r²SCAN_eV": -0.43}, "lines": [{"line": "N 1s", "atom": "N1", "which_is": "N in N2H4, bonded to 2 H and N, and to Ga of the surface", "atoms_like_it_with_itself": 1, "bond_lengths_ang": {"H": [1.02, 1.03], "N": [1.44], "surface Ga": [2.1]}, "height_over_the_clean_face's_outermost_heavy_atom_ang": 1.1, "binding_energy_eV": {"r²SCAN": 405.79, "HSE06": 405.82, "PBEsol": 405.73}, "shifts": [{"from": "free N2H4's N bonded to 2 H and N", "eV": {"r²SCAN": -0.17, "HSE06": -0.17, "PBEsol": -0.28}, "initial-state_part_in_r²SCAN_eV": 2.71, "final-state_part_in_r²SCAN_eV": -2.88}], "in_r²SCAN": {"bader_charge_without_and_with_the_hole_e": [-0.89, -0.99], "species'_gain_of_bader_electrons_with_the_hole": 0.32, "correction_for_the_hole's_images_already_included_eV": 2.29}}, {"line": "N 1s", "atom": "N2", "which_is": "N in N2H4, bonded to 2 H and N", "atoms_like_it_with_itself": 1, "bond_lengths_ang": {"H": [1.02, 1.02], "N": [1.44]}, "height_over_the_clean_face's_outermost_heavy_atom_ang": 2.4, "binding_energy_eV": {"r²SCAN": 405.44, "HSE06": 405.48, "PBEsol": 405.35}, "shifts": [{"from": "free N2H4's N bonded to 2 H and N", "eV": {"r²SCAN": -0.52, "HSE06": -0.51, "PBEsol": -0.66}, "initial-state_part_in_r²SCAN_eV": 1.6, "final-state_part_in_r²SCAN_eV": -2.12}], "in_r²SCAN": {"bader_charge_without_and_with_the_hole_e": [-0.76, -0.9], "species'_gain_of_bader_electrons_with_the_hole": 0.26, "correction_for_the_hole's_images_already_included_eV": 2.47}}, {"line": "Ga 2p3/2", "atom": "Ga3", "which_is": "surface Ga bonded to 3 As, and to N of the species", "atoms_like_it_with_itself": 1, "bond_lengths_ang": {"As": [2.44, 2.45, 2.46], "species N": [2.1]}, "height_over_the_clean_face's_outermost_heavy_atom_ang": -0.4, "binding_energy_eV": {"r²SCAN": 1121.86, "HSE06": 1121.88, "PBEsol": 1121.7}, "shifts": [{"from": "the substrate's own line", "eV": {"r²SCAN": 0.04, "HSE06": 0.05, "PBEsol": 0.05}, "initial-state_part_in_r²SCAN_eV": -0.27, "final-state_part_in_r²SCAN_eV": 0.31}], "in_r²SCAN": {"bader_charge_without_and_with_the_hole_e": [0.83, 0.79], "correction_for_the_hole's_images_already_included_eV": 2.08}}], "agreement_of_the_functionals": {"shifts_whose_sign_they_agree_on": 2, "shifts_whose_sign_they_disagree_on": 0, "other_shifts_within_0.1_eV_of_zero_in_one_or_more": 1, "their_mean_span": "0.09 eV, or 36% of the shifts' mean size"}, "clean_face's_top_atoms'_binding_energies_in_r²SCAN_eV": ["Ga bonded to 3 As, 0.7 Å deep: 1122.11"], "structure": {"about": "In Å, with z along the outward normal. The atoms with lines are numbered, and the rest of the species and the slab's nearest atoms follow.", "cell_ang": [[11.98, 0.0, 0.0], [0.0, 11.295, 0.0], [0.0, 0.0, 22.0]], "atoms": ["N1 0.00 0.00 0.00", "N2 0.24 0.59 1.29", "Ga3 -0.09 1.39 -1.56", "H 0.68 -0.10 1.89", "H 0.93 1.34 1.14", "H -0.89 -0.50 0.04", "H 0.71 -0.70 -0.25", "As -0.09 -0.23 -3.39", "As -2.08 2.76 -1.11", "As 1.90 2.75 -1.13", "As 1.90 -2.89 -1.16", "As -2.09 -2.88 -1.15", "Ga 1.88 -1.66 -3.32"]}, "run_times": ["the ground state of a slab in VASP, in PBEsol and then r²SCAN, with its answer to a field (66 atoms): 859 s on 16 vCPUs (AMD EPYC).", "the ground state of a slab in VASP, in PBEsol and then r²SCAN and then HSE06 (66 atoms): 947 s on 16 vCPUs (Intel Xeon).", "a core hole of a slab in VASP, in PBEsol and then r²SCAN, 3 runs (66 atoms): 348 to 453 s each on 16 vCPUs (AMD EPYC, Intel Xeon).", "a core hole of a slab in VASP, in PBEsol and then r²SCAN and then HSE06, 3 runs (66 atoms): 777 to 786 s each on 16 vCPUs (AMD EPYC, Intel Xeon)."]}